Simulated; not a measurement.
{"formula": "Cs2S2O6", "space_group": "P6_3mc", "property": "Pockels effect", "method": {"name": "r²SCAN perturbation theory for χ⁽²⁾, the Raman tensors, the Born charges and the vibrations at Γ, in a clamped cell at 0 K and at low optical frequency", "program": "The DFT code, with our own scripts for combining those by Veithen, Gonze and Ghosez's formula", "known_error": "In our tests on ten bulk crystals with gaps over 1.5 eV in r²SCAN, a main entry was typically 16% from the measured one and 0.6 to 1.3 times it, but three or four times off against films of AlN and GaN, and other entries were rougher."}, "notes": ["r is in Voigt's notation, with x along a and z along c. Symmetry gives the entries that aren't listed, and all change sign in the inverted crystal.", "Each largest value is over all polarisations of the light and directions of the field. The field's sense, which isn't given, is the one that makes r positive, and its parts' signs follow that.", "A field E changes the refractive index n by −n³rE/2.", "The remaining notes are on the crystal's structure and ground state.", "The gap in r²SCAN is typically 20 to 30% too narrow, by our tests."], "structure": {"cell": {"a": 6.349, "c": 11.672}, "sites": [["Cs", "2a", 0, 0, 0], ["Cs", "2b", "1/3", "2/3", 0.2395], ["S", "2b", "1/3", "2/3", 0.7207], ["S", "2b", "1/3", "2/3", 0.9053], ["O", "6c", 0.2044, 0.7956, 0.6909], ["O", "6c", 0.4619, 0.5381, 0.9376]], "relaxed_in": "r²SCAN", "starting_structure": "a measured one from the Crystallography Open Database"}, "values": {"largest_r_pm_per_V": 1.43, "largest_n3r_pm_per_V": 5.05, "largest_n3r_over_the_permittivity_along_the_field_pm_per_V": 0.79, "of_the_largest_r": {"light_polarised": "at θ = 90° from z, at any φ", "field": "along c", "electrons_part_pm_per_V": 0.15, "ions_part_pm_per_V": 1.28, "clamped_permittivity_along_the_field": 6.42, "vibrations_that_give_most": [{"frequency_cm-1": 63, "part_pm_per_V": 1.02, "kinetic_energy": "40% on Cs, 36% on O and 24% on S"}, {"frequency_cm-1": 50, "part_pm_per_V": 0.18, "kinetic_energy": "98% on Cs"}]}, "r_pm_per_V": {"r13": -1.43, "r51": -0.43, "r33": 0.4}, "electrons_parts_pm_per_V": {"r13": -0.15, "r51": -0.14, "r33": -0.02}, "ions_parts_pm_per_V": {"r13": -1.28, "r51": -0.29, "r33": 0.41}, "refractive_indices_for_light_polarised": {"across c": 1.522, "along c": 1.539}}, "measured": ["Measured: refractive index 1.523 (at 589 nm, in the basal plane).", "Measured: refractive index 1.5438 (at 589 nm, along c)."], "ground_state": {"method": "r²SCAN", "program": "dft", "energy_above_hull_meV_per_atom": 18, "magnetic_order": "none"}, "notes_on_the_results": {"notes": ["The electrons' response keeps r²SCAN's own gap, which is about 6.1 eV on its k-mesh, though a mesh can miss the band edges. The cell is clamped, as above its acoustic resonances, so the part that a piezoelectric strain adds is left out.", "An assumed error of 0.06 eV/Å² in the force constants could change the largest r by about 0.15 pm/V.", "The product n³r is largest for about the same light and field as r.", "The ratio of n³r to the clamped permittivity along the field is largest for about the same light and field as r."]}, "run_times": {"this_property": ["r²SCAN DFPT Raman tensors and χ⁽²⁾ with their ground state (20 atoms, 18 k-points, further k-points of its own for the field's response): 5 s on one H100 GPU.", "r²SCAN DFPT Γ-point phonons, permittivity and Born charges with their ground state (20 atoms, 32 k-points, further k-points of its own for the field's response): 44 s on 16 vCPUs (AMD EPYC).", "Together these used 12 vCPU-minutes and 5 s of an H100."]}}